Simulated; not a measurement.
{"formula": "MnSn2F6", "space_group": "C2/c", "property": "relaxed structure and formation energy", "method": {"name": "r²SCAN+U+rVV10 (U = 1.7 eV on Mn)", "program": "dft", "known_error": "On oxides and halides with a U in our tests, it missed measured formation enthalpies by 0.03 eV per atom and volumes by 2% on average; but in 131 F-rich crystals, r²SCAN+rVV10, mostly without a U, made every volume smaller than the measured one, by 6% on average. Its competing phases and elements may have used any of our builds. Put on one zero, their energies agreed within 0.13 meV per atom in nine of ten, but about one magnetic run in fifty ended in another state."}, "notes": ["The values with spin–orbit coupling rest on a further run, with no atom moved and the spins started along c. All the others leave it out.", "The hull is built from a list of measured and predicted phases of these elements, in the same method. Most of those were relaxed by a learned potential and then loosely by DFT, which in a few left the potential's cell as it was.", "The energies of the metals with a U, and of O₂, F₂ and Cl₂, each have a shift that is fitted to measured formation enthalpies.", "In our tests on fluorides of Cr and Co, the method favoured the metal's higher valence by about 0.2 eV per metal atom, which bears on the energy above the hull.", "A label such as F1 counts that element's sites, in the structure's order.", "The formation energy is relative to Mn's fitted energy, grey Sn and F₂'s fitted energy.", "Our list of phases has no other structure of this formula, so none was compared.", "In our tests on five chlorides and bromides, the gap in r²SCAN with a U was up to 1.5 eV too narrow. We have tested no fluoride, whose gap may be several eV too narrow.", "r²SCAN+U+rVV10 can choose the wrong magnetic order, or give one to a crystal that really has none."], "caution": "Some of these results are doubtful; see the notes after them.", "values": {"formation_energy_eV_per_atom": -2.542, "energy_above_hull_meV_per_atom": 57, "band_gap_eV": 3.24, "gap_is_direct": false, "least_direct_gap_eV": 3.34, "density_g_per_cm3": 4.45, "volume_Å3_per_atom": 16.86, "magnetic_order": "ferromagnetic", "kind_of_order_is_decided_in_this_method": false, "net_moment_μB_per_formula_unit": 5.0, "formation_energy_with_spin_orbit_eV_per_atom": -2.534, "band_gap_with_spin_orbit_eV": 3.23, "dimensions_of_bonding": 1, "is_polar": false, "nearest_neighbours_Å": {"Mn–F": 2.04, "Sn–F": 2.05}, "neighbours": {"Mn": "6 F (2 at 2.04, 2 at 2.11 and 2 at 2.17 Å)", "Sn": "5 F at 2.05 to 2.58 Å [1 more F at 3.00 Å]", "F1": "2 Mn at 2.11 and 2.17 Å and 1 Sn at 2.27 Å", "F2": "1 Mn at 2.04 Å and 2 Sn at 2.27 and 2.58 Å", "F3": "2 Sn at 2.05 and 2.41 Å (129° apart)"}, "shortest_distances_of_other_pairs_Å": {"Mn–Mn": 3.32, "Mn–Sn": 3.51, "Sn–Sn": 3.96}, "lowest_mixture_of_other_formulas": [{"formula": "SnF2", "space_group": "Pbcn", "share_of_atoms": 0.667, "formation_energy_eV_per_atom": -2.426, "structure_is_from": "our own calculations"}, {"formula": "MnF2", "space_group": "Pbcn", "share_of_atoms": 0.333, "formation_energy_eV_per_atom": -2.944, "structure_is_from": "the Materials Project"}], "energy_above_that_mixture_meV_per_atom": 57}, "structure": {"cell": {"a": 10.21, "b": 11.596, "c": 5.527, "beta": 111.93}, "sites": [["Mn", "4e", 0, 0.0794, 0.25], ["Sn", "8f", 0.1851, 0.374, 0.2112], ["F", "8f", 0.1418, 0.0058, 0.0985], ["F", "8f", 0.1284, 0.2072, 0.466], ["F", "8f", 0.1196, 0.4448, 0.4863]], "relaxed_in": "r²SCAN+U+rVV10 (U = 1.7 eV on Mn)", "before_relaxation": {"source": "a calculated one from the Alexandria database", "space_group": "C2/c", "cell": {"a": 11.455, "b": 11.121, "c": 5.757, "beta": 105.88}, "sites": [["Mn", "4e", 0, 0.0838, 0.25], ["Sn", "8f", 0.2233, 0.375, 0.2566], ["F", "8f", 0.1209, 0.013, 0.0622], ["F", "8f", 0.1262, 0.213, 0.4215], ["F", "8f", 0.1518, 0.4563, 0.5148]]}}, "notes_on_the_results": {"notes": ["DFT reaches this structure both by itself and after a learned potential has taken the relaxation's first steps. Its relaxation looked for no distortion of lower symmetry, except any that an order of spins or orbitals brings. A separate calculation of its harmonic phonons, in the same method, gave an imaginary mode. That may mean that the crystal would distort at 0 K, but in a metal or a magnet it can also be only an error of that calculation. These values are for the structure as given.", "Another state ties with parallel spins, which are shown by convention.", "Through its 6 F, Mn shares edges with 2 Mn and 2 Sn, and corners with 4 Sn. Through its 5 F, Sn shares edges with 1 Mn and 1 Sn, and corners with 2 Mn and 2 Sn (Sn–F–Sn 129°).", "The strongest bonds, judged by their lengths, form chains, and the shortest contact between those is F–F at 2.57 Å.", "The SnF₂ in the mixture lies 5 meV per atom below a measured form, which is in space group C2/c (COD 1523455).", "The MnF₂ in the mixture lies 3 meV per atom below its usual form, which is in space group P4_2/mnm (COD 9007535).", "The magnetic order is undecided, since the lowest states are too close to rank with confidence.", "The gap depends on the order: in r²SCAN+U+rVV10 and on the same k-points, another state, with opposed spins and no net moment, has a gap that is 0.14 eV wider.", "Occupations of the d shells' natural orbitals, out of 1 for each spin, with U = 1.7 eV on Mn: Mn, majority 1.00 × 3, 0.99 × 2 and minority 0.07, 0.06, 0.04, 0.03, 0.02.", "The band gap is indirect, from Γ to the zone-boundary point k = (0, 1, 0). Both edges of the gap belong to the majority spin. The least direct gap within one spin lies at the zone-boundary point k = (0, 1, 0). Here k is in the reciprocal axes of the conventional cell."]}, "run_times": {"relaxation_and_ground_state": ["The learned potential PET-OMat, first guess at the structure, which DFT may not use (18 atoms): 10 s on 4 vCPUs (Intel Xeon).", "r²SCAN+U+rVV10 single point (18 atoms, 24 k-points, spin-polarised): 22 s on 4 vCPUs (AMD EPYC).", "r²SCAN+U+rVV10 single point, 20 runs (spin-polarised): from 7 s (18 atoms, 36 k-points, light settings) to 26 s (36 atoms, 48 k-points, light settings) on 16 vCPUs (AMD EPYC), summing to 4.2 min.", "r²SCAN+U+rVV10 relaxation, 6 runs (spin-polarised): from 8 s (18 atoms, 24 k-points, 2 steps) to 43 s (36 atoms, 72 k-points, 2 steps) on 16 vCPUs (AMD EPYC), summing to 2.2 min.", "r²SCAN+U+rVV10 single point with band energies, 3 runs (18 atoms, spin-polarised): from 9 s (24 k-points, bands at 12 k-points) to 30 s (144 k-points, bands at 78 k-points) on 16 vCPUs (AMD EPYC), summing to 55 s.", "r²SCAN+U+rVV10+SOC single point with band energies (18 atoms, 24 k-points, bands at 12 k-points): 22 s on 16 vCPUs (AMD EPYC).", "Together these used 2.1 vCPU-hours."]}}